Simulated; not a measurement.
{"formula": "Ba8Bi4OF2", "space_group": "I4/mmm", "property": "surface energy and band edges", "of": {"face": "(1 0 3)", "terminations": ["BaO, with Ba at 0.10 Å beneath it as cut", "Ba, with F at 0.80 Å beneath it as cut"]}, "method": {"name": "r²SCAN+rVV10 on a slab", "program": "dft"}, "notes": ["The cut parts a slightly buckled plane of atoms, and a face that ends in the whole plane can have very different values.", "The slab's two sides differ, so its energy and stress are their means, and any pair of numbers is in the order of the terminations.", "The slab is bare and stoichiometric. A learned potential (PET-OMat) chose its cut and starting positions, from which r²SCAN+rVV10 relaxed it, with its middle held.", "The values leave out spin–orbit coupling.", "The remaining notes are on the crystal's structure and ground state.", "Without spin–orbit coupling, the gap in r²SCAN+rVV10 of a compound of Pb, Bi or Po can be far wider than the real one, as it is in PbTe and Bi₂Te₃.", "With spin–orbit coupling a gap in r²SCAN+rVV10 is usually too narrow, so it needn't be nearer the real one than the gap without."], "caution": "Some of these results are doubtful; see the notes after them.", "structure": {"cell": {"a": 5.23, "c": 38.302}, "sites": [["Ba", "4c", 0, 0.5, 0], ["Ba", "4d", 0, 0.5, 0.25], ["Ba", "4e", 0, 0, 0.0836], ["Ba", "4e", 0, 0, 0.3404], ["Bi", "4e", 0, 0, 0.1787], ["Bi", "4e", 0, 0, 0.4329], ["O", "2a", 0, 0, 0], ["F", "4e", 0, 0, 0.2714]], "relaxed_in": "r²SCAN+rVV10", "starting_structure": "a calculated one, made by putting other elements into a structure from the Materials Project or the Crystallography Open Database and relaxing it with the learned potential PET-OMat", "slab": {"atoms": 75, "thickness_A": 24.2, "surface_cell": {"a": 5.23, "b": 20.86, "gamma": 97.2}}}, "values": {"mean_surface_energy_J_per_m2": null, "ionisation_energy_eV": null, "electron_affinity_eV": null}, "ground_state": {"method": "r²SCAN+rVV10", "program": "dft", "energy_above_hull_meV_per_atom": 7, "magnetic_order": "none"}, "notes_on_the_results": {"notes": ["More than 3.5 Å below the face, neighbouring atoms move 0.6 Å against each other as the slab relaxes, so it may no longer be a piece of this crystal. So its figures are unreliable, and none is given as a value.", "The cut breaks 11.1 Ba–Bi (3.67 to 3.78 Å), 3.7 Ba–F (2.64 to 2.74 Å) and 1.8 Ba–O (2.61 to 3.20 Å) bonds per nm², for the two new faces together."], "on_the_method": {"known_error": "None applies, since it gives no value."}}, "run_times": {"this_property": ["The learned potential PET-OMat, first guess at the structure, which DFT may not use (15 atoms): 8 s on 4 vCPUs (Intel Xeon).", "The learned potential PET-OMat, screening and relaxations of candidate slabs, 4 runs: from 74 s (at most 128 atoms, 1 face) to 5.5 min (at most 128 atoms, 13 faces) on 16 vCPUs, summing to 9.6 min.", "r²SCAN+rVV10 single point, 19 runs: from 15 s (30 atoms, 42 k-points) to 18 min (75 atoms, 33 k-points, cell with vacuum) on 16 vCPUs, summing to 41 min.", "r²SCAN+rVV10 single point, 5 runs (15 atoms): from 18 s (16 k-points, cell with vacuum) to 52 s (84 k-points) on 4 vCPUs, summing to 2.6 min.", "r²SCAN+rVV10 relaxation in a fixed cell, 11 runs (cell with vacuum): from 12 s (15 atoms, 25 k-points, 6 steps) to 11 min (75 atoms, 10 k-points, 9 steps) on 16 vCPUs, summing to 32 min.", "r²SCAN+rVV10 single point with band energies, 5 runs (cell with vacuum): from 63 s (30 atoms, 121 k-points, bands at 17 k-points) to 22 min (150 atoms, 6 k-points, bands at 13 k-points) on 16 vCPUs, summing to 35 min.", "r²SCAN+rVV10 single point with band energies, 2 runs (15 atoms, bands at 1 k-point): 10 s (25 k-points) and 12 s (49 k-points) on 4 vCPUs (AMD EPYC).", "HSE06 single point with band energies (15 atoms, 25 k-points, bands at 1 k-point): 30 s on 16 vCPUs (AMD EPYC).", "HSE06 single point, 3 runs (cell with vacuum): from 36 s (15 atoms, 16 k-points) to 6.0 min (60 atoms, 4 k-points) on 16 vCPUs, summing to 8.3 min.", "Together these used 34 vCPU-hours.", "These runs were for 5 cuts of its faces together."]}}